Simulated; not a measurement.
{"formula": "ScInS3", "space_group": "P2_1/m", "property": "one free layer's structure and bands, and the energy to peel it off the crystal", "method": {"name": "r²SCAN+rVV10, with HSE06 for the gap that is marked so", "program": "dft", "known_error": "In our tests its exfoliation energies lay within the wide scatter of measurements for three crystals and 35% under the one measurement for a fourth, the gaps of 11 monolayers were on average a fifth narrower than tunnelling spectra give on a substrate (which itself narrows them), and the ionisation energies of three dichalcogenides were within 0.15 eV of the usual values on a substrate, so that with the narrow gaps their affinities came out 0.4 to 0.6 eV too large, while wide-gap BN's ionisation energy was 1.5 eV too small. Those tests were all without HSE06."}, "notes": ["Here k is in the reciprocal vectors of the layer's cell.", "The layer's values leave out spin–orbit coupling.", "The layer was relaxed with about 14 Å of vacuum between its images, keeping its symmetry, and wasn't tested for distortions or unstable vibrations. Its cell is converged to about 0.3% by its stress, with any steps made between relaxations in fixed cells.", "The space group and the ground state are the bulk crystal's, as are the sizes of the errors in the later notes, though their warnings about the method hold for the layer too.", "The remaining notes are on the crystal's structure and ground state.", "The gap in r²SCAN+rVV10 is typically 20 to 30% too narrow, by our tests."], "caution": "Some of these results are doubtful; see the notes after them.", "structure": {"free_layer": {"layer_group_in_its_standard_setting": "p2_1/m11", "cell": {"a": 3.836, "b": 6.436, "gamma": 90.0}, "columns": ["element", "x", "y", "height_Å"], "atoms": [["Sc", 0.25, 0.0003, -1.626], ["Sc", 0.75, 0.9997, 1.626], ["In", 0.75, 0.558, -2.633], ["In", 0.25, 0.442, 2.633], ["S", 0.25, 0.7389, -3.63], ["S", 0.75, 0.187, -2.805], ["S", 0.75, 0.7745, -0.49], ["S", 0.25, 0.2255, 0.49], ["S", 0.25, 0.813, 2.805], ["S", 0.75, 0.2611, 3.63]], "relaxed_in": "r²SCAN+rVV10"}, "bulk_crystal": {"cell": {"a": 6.499, "b": 3.853, "c": 9.941, "beta": 99.94}, "sites": [["Sc", "2e", 0.0118, 0.25, 0.1623], ["In", "2e", 0.5109, 0.25, 0.702], ["S", "2e", 0.1509, 0.25, 0.7251], ["S", "2e", 0.3126, 0.25, 0.3809], ["S", "2e", 0.7738, 0.25, 0.9316]], "relaxed_in": "r²SCAN+rVV10", "starting_structure": "a calculated one from the Alexandria database"}}, "values": {"exfoliation_energy_meV_per_Å2": 17.0, "exfoliation_energy_meV_per_atom": 43, "exfoliation_energy_without_relaxing_the_layer_meV_per_Å2": 21.5, "layer_band_gap_eV": 2.19, "layer_gap_is_direct": false, "layer_least_direct_gap_eV": 2.39, "layer_valence_top_at": "Γ", "layer_conduction_bottom_at": "a point near k = (0.44, 0.5)", "layer_band_gap_hse06_eV": 2.89, "layer_ionisation_energy_eV": 6.8, "layer_electron_affinity_eV": 4.61, "layer_magnetic_order": "none", "layer_thickness_between_outermost_nuclei_Å": 7.26, "layer_strain_when_freed_percent": {"least": -1.0, "greatest": -0.4}, "layer_spacing_in_the_crystal_Å": 9.79, "shortest_contact_between_layers_Å": 3.23}, "ground_state": {"method": "r²SCAN+rVV10", "program": "dft", "energy_above_hull_meV_per_atom": 77, "magnetic_order": "none"}, "notes_on_the_results": {"notes": ["Where the edges lie is less sure than the gap, since other valleys may come close.", "In HSE06, by the DFT code, at the same positions and without spin–orbit coupling, the layer's gap is 2.89 eV, indirect by 0.19 eV. The crystal's gap in HSE06 is 2.75 eV.", "The shortest contact between the crystal's layers is In–S, which may be partly a chemical bond, unlike those in the van der Waals crystals of our tests.", "The remaining notes are on the crystal's structure and ground state.", "Another structure of this formula, one from Alexandria in space group Cmc2_1, lies 24 meV per atom below the crystal."]}, "run_times": {"this_property": ["r²SCAN+rVV10 single point, 15 runs (10 atoms): from 8 s to 13 s (both of those: 72 k-points) on 4 vCPUs (AMD EPYC), summing to 2.7 min.", "r²SCAN+rVV10 relaxation in a fixed cell, 4 runs (10 atoms, 24 k-points, cell with vacuum): from 10 s (7 steps) to 16 s (5 steps) on 16 vCPUs (AMD EPYC), summing to 48 s.", "r²SCAN+rVV10 single point with band energies, 2 runs (10 atoms, 24 k-points, cell with vacuum): 10 s (bands at 53 k-points) and 11 s (bands at 22 k-points) on 16 vCPUs (AMD EPYC).", "r²SCAN+rVV10 single point with band energies, 4 runs (10 atoms, 24 k-points, cell with vacuum): from 11 s (bands at 11 k-points) to 17 s (bands at 18 k-points) on 4 vCPUs (AMD EPYC), summing to 58 s.", "HSE06 single point with band energies, 2 runs (10 atoms): 16 s (36 k-points, bands at 1 k-point) and 23 s (18 k-points, bands at 3 k-points, cell with vacuum) on 16 vCPUs (AMD EPYC).", "Together these used 43 vCPU-minutes."]}}